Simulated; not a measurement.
{"formula": "Ce7BBr12", "space_group": "R-3", "property": "relaxed structure and formation energy", "method": {"name": "r²SCAN+U (U = 1 eV on Ce)", "program": "dft", "known_error": "On oxides and halides of Ce and uranium in our tests, it missed measured formation enthalpies by 0.04 eV per atom on average."}, "notes": ["A learned potential took the relaxation's first steps, and DFT finished it. No distortion of lower symmetry was looked for, except any that an order of spins or orbitals brings, so the crystal may be unstable against one.", "The hull is built from a list of measured and predicted phases of these elements, in the same method. Most of those were relaxed by a learned potential and then loosely by DFT, which in a few left the potential's cell as it was.", "The energies of the metals with a U, and of O₂, F₂ and Cl₂, each have a shift that is fitted to measured formation enthalpies.", "A label such as Ce1 counts that element's sites, in the structure's order.", "Our list of phases has no other structure of this formula, so none was compared.", "The electrons with a U may settle in several states, and this is the lowest that a search found in this cell. The moment on Ce is the spin alone, without the orbital moment, which opposes the spin and is usually larger.", "Its gap is called direct or indirect in the zone of the magnetic cell, which is twice as large as the crystal's primitive cell and folds its bands.", "In our tests on UO₂, CeO₂ and CeF₃, the gap in r²SCAN+U was about 1 to 3 eV too narrow (against the measured gaps in Chen and Kaltsoyannis, J. Phys. Chem. C 126, 11426, 2022; Lukens et al., Chemical Science, 2023; and Itoh et al., Journal of Luminescence, 2009).", "r²SCAN+U can choose the wrong magnetic order, or give one to a crystal that really has none."], "values": {"formation_energy_eV_per_atom": -1.914, "energy_above_hull_meV_per_atom": 0, "band_gap_eV": 0.15, "gap_is_direct": false, "least_direct_gap_eV": 0.18, "density_g_per_cm3": 4.71, "volume_Å3_per_atom": 34.4, "magnetic_order": "antiferromagnetic", "kind_of_order_is_decided_in_this_method": true, "net_moment_μB_per_formula_unit": 0.0, "dimensions_of_bonding": 3, "is_polar": false, "nearest_neighbours_Å": {"Ce–B": 2.7, "Ce–Br": 3.01}, "neighbours": {"Ce1": "6 Br at 3.01 Å [CeBr₆ octahedron]", "Ce2": "1 B at 2.70 Å, 5 Br at 3.01 to 3.18 Å and 4 Ce (2 at 3.80 and 2 at 3.82 Å) [CeBBr₅ octahedron, angles 81 to 96°]", "B": "6 Ce at 2.70 Å", "Br1": "3 Ce (1 at 3.01, 1 at 3.02 and 1 at 3.18 Å)", "Br2": "3 Ce (1 at 3.01, 1 at 3.05 and 1 at 3.07 Å)"}, "lowest_mixture_of_other_formulas": [{"formula": "Ce10B2Br15", "space_group": "P-1", "share_of_atoms": 0.675, "formation_energy_eV_per_atom": -1.807, "structure_is_by_analogy": true}, {"formula": "Ce2Br5", "space_group": "P2_1/m", "share_of_atoms": 0.175, "formation_energy_eV_per_atom": -2.192, "structure_is_from": "the Materials Project"}, {"formula": "CeBr2", "space_group": "P6_3/mmc", "share_of_atoms": 0.15, "formation_energy_eV_per_atom": -2.057, "structure_is_by_analogy": true}], "energy_above_that_mixture_meV_per_atom": -2}, "structure": {"cell": {"a": 15.163, "c": 10.366}, "sites": [["Ce", "3a", 0, 0, 0], ["Ce", "18f", 0.0419, 0.1619, 0.3507], ["B", "3b", 0, 0, 0.5], ["Br", "18f", 0.0212, 0.5847, 0.1615], ["Br", "18f", 0.0484, 0.1832, 0.8366]], "relaxed_in": "r²SCAN+U (U = 1 eV on Ce)", "before_relaxation": {"source": "a calculated one from the Alexandria database", "space_group": "R-3", "cell": {"a": 15.12, "c": 10.198}, "sites": [["Ce", "3a", 0, 0, 0], ["Ce", "18f", 0.0416, 0.1602, 0.3477], ["B", "3b", 0, 0, 0.5], ["Br", "18f", 0.0234, 0.5857, 0.1611], ["Br", "18f", 0.0485, 0.1838, 0.8386]]}}, "notes_on_the_results": {"notes": ["Through its 6 Br, Ce1 shares edges with 6 Ce. Through its 5 Br, Ce2 shares edges with 2 Ce, and corners with 6 Ce (Ce–Br–Ce 77 to 176°). That count leaves out B.", "The formation energy is relative to Ce's fitted energy, α-rhombohedral B and solid Br₂.", "Occupations of the f shells' natural orbitals, out of 1 for each spin, with U = 1 eV on Ce: Ce1, majority 0.99, 0.32, 0.02 × 2, 0.01 × 2, 0.00 and minority 0.01 × 3, 0.00 × 4; Ce2, majority 0.99, 0.04, 0.03, 0.02, 0.01 × 2, 0.00 and minority 0.02, 0.01 × 4, 0.00 × 2."]}, "run_times": {"relaxation_and_ground_state": ["The learned potential PET-MAD, first guess at the structure, which DFT may not use (20 atoms): 14 s on 4 vCPUs (AMD EPYC).", "r²SCAN+U single point, with its SCF unconverged (20 atoms, 3×3×3 k-mesh, spin-polarised): 7.5 min on 16 vCPUs (Intel Xeon).", "r²SCAN+U single point, with its SCF unconverged, 2 runs (spin-polarised): 19 min (40 atoms, 80 k-points) and 39 min (80 atoms, 16 k-points, light settings) on 32 vCPUs.", "r²SCAN+U single point, 25 runs (spin-polarised): from 64 s to 19 min (both of those: 20 atoms, 3×3×3 k-mesh, light settings) on 16 vCPUs, summing to 4.1 h.", "r²SCAN+U single point (20 atoms, 3×3×3 k-mesh, light settings): 2.4 min on 4 vCPUs (Intel Xeon).", "r²SCAN+U single point, 2 runs (spin-polarised): 2.1 h (40 atoms, 80 k-points) and 4.1 h (80 atoms, 16 k-points, light settings) on 32 vCPUs (Intel Xeon).", "r²SCAN+U search for the lowest filling of the orbitals (20 atoms, 4 k-points, spin-polarised, light settings): 15 min on 4 vCPUs (Intel Xeon).", "r²SCAN+U search for the lowest filling of the orbitals (40 atoms, 4 k-points, spin-polarised, light settings): 7.2 min on 16 vCPUs (AMD EPYC).", "r²SCAN+U relaxation, with its SCF unconverged (20 atoms, 4×4×4 k-mesh, spin-polarised): 4.5 min on 16 vCPUs (Intel Xeon).", "r²SCAN+U relaxation (20 atoms, 4×4×4 k-mesh, spin-polarised, 8 steps): 33 min on 16 vCPUs (Intel Xeon).", "r²SCAN+U single point with band energies, with its SCF unconverged, 3 runs (40 atoms, 80 k-points, spin-polarised): from 19 min (bands at 17 k-points) to 25 min (bands at 76 k-points) on 32 vCPUs (AMD EPYC), summing to 68 min.", "r²SCAN+U single point with band energies, 3 runs (40 atoms, 80 k-points, spin-polarised): from 14 min (bands at 17 k-points) to 37 min (bands at 100 k-points) on 32 vCPUs, summing to 66 min.", "Together these used 381 vCPU-hours."]}}